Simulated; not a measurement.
{"formula": "Mn2CoAl3", "space_group": "P4/mmm", "property": "magnetic moments under pressure", "method": {"name": "r²SCAN, from cells of slightly less and more volume with the shape and atoms relaxed, at 0 K", "program": "dft", "known_error": "In our tests of r²SCAN on three strongly magnetic metals, the net moment's fall with pressure was within 12% of the measured one in two of them, but three times too small in YFe₂, and in 29 crystals whose d ln m/d ln V was 1 or more, another meta-GGA found no magnetic order in half, and typically differed by a factor of two in the rest."}, "notes": ["r²SCAN can give V, Cr or Mn moments that are too large, or that the real metal lacks, and may then make it far too soft. In one test, on ten metals in which a third or more of the atoms were of those elements and had at least 1 μB, three bulk moduli were 24 to 43% below the measured ones, and the rest within 18%.", "The remaining notes are on the crystal's structure and ground state.", "r²SCAN puts the magnetic metals Cr, Fe and Co too low in energy beside many of their compounds, so one that has been made can seem unstable, most of all where that element is among its competing phases.", "r²SCAN can give a metal moments that are too large, or that the real one lacks, and can choose the wrong order.", "r²SCAN's large moments on Mn made several metals' volumes over 5% too large in our tests."], "structure": {"cell": {"a": 2.798, "c": 9.961}, "sites": [["Mn", "2g", 0, 0, 0.3206], ["Co", "1a", 0, 0, 0], ["Al", "1d", 0.5, 0.5, 0.5], ["Al", "2h", 0.5, 0.5, 0.1431]], "relaxed_in": "r²SCAN", "starting_structure": "a calculated one from the Alexandria database"}, "values": {"log_moment_slope_with_log_volume": 2.02, "hydrostatic_bulk_modulus_GPa": 100}, "ground_state": {"method": "r²SCAN", "program": "dft", "energy_above_hull_meV_per_atom": 14, "magnetic_order": "antiferromagnetic"}, "notes_on_the_results": {"notes": ["With 2% less and more volume (steps of 0.02 in ln V), and the shape and atoms relaxed, in the same magnetic order, the pressure changes by +2.05 and −1.96 GPa, which is a bulk modulus of 100 GPa. Each 1% of volume changes a by 0.31% and c by 0.37%.", "The integral of the spin density's size, which is 1.24 μB per atom, changes by −4.31% when squeezed and by +3.75% when stretched, so d ln m/d ln V is 2.02."]}, "run_times": {"this_property": ["r²SCAN relaxation in a fixed cell, 7 runs (12 atoms, 676 k-points, spin-polarised, 3 steps): 15 to 26 s each on 16 vCPUs (AMD EPYC), summing to 2.5 min."]}}